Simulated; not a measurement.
{"defect": "interstitial H", "place": "0.5 Å into the amorphous SiO₂ from interface 1, Si(110) under nitrided SiO₂", "stack": "nitrided SiO₂ on Si(110)", "series": ["interstitial H beside site 220 in a stack of nitrided SiO₂ on Si(110), and in stacks of the same bonding, by the channel's share of Ge"], "model": "The clean cell has 235 atoms and is 10.9 × 11.5 Å in the plane. It repeats 19 Å of Si and 13 Å of amorphous SiO₂, with no vacuum. In the plane the Si has r²SCAN's lattice constant (a = 5.444 Å). The film is one small, fully bonded network of about 2.3 g/cm³, which stands in for the glass. It has five N atoms near interface 1 and three near interface 2, but its band edges and permittivity are taken as the pure oxide's. The channel's atoms with one, two and three bonds to O or N number 11, 0 and 0 at interface 1, and 10, 0 and 1 at interface 2. The cell is one of 48 networks that were annealed by switching bonds under a model of springs, with four H atoms on chosen sorts of site. The learned potential PET-MAD relaxed the lowest, and r²SCAN chose among eight for a low energy, a clean gap, a small field in the channel and a usual density. The cell was aged until 47 anneals and pushes with PET-MAD proposed nothing that r²SCAN put 0.01 eV lower. r²SCAN then relaxed its atoms and its period. A real interface has many local structures, and this is only one.", "method": "Plane-wave PAW DFT in our DFT code, with waves that fade out about a cutoff of 510 eV and end at 561, the one k-point (¼, ¼, ¼) and 0.01 eV of Gaussian smearing. The meta-GGA r²SCAN and the screened hybrid HSE06 each relaxed all the atoms, at a fixed lattice. The learned potential PET-MAD, which knows no charge, relaxed 74 starts near this site and proposed 25 forms. Rough neutral single points, and then the relaxed states' orbitals, suggested which charges could be stable with the Fermi level between about -1.6 and 2.7 eV on HSE06's scale below. No charge past ±4 was tried, nor past ±2 in a cell that differs from the clean one only by an O atom or an added H. r²SCAN relaxed the likeliest forms, and some that were built by rule, with the charge +1, 0 or −1. In each charge that it held, it also relaxed any new form among the lowest two that another learned potential found from those forms and 32 or more distortions. That search had two rounds, whose starts and forms are counted together, repeats included. The second had more and other distortions, and handed up to twice as many forms to r²SCAN. HSE06 relaxed the lowest of them and further starts, with the charge +1, 0 or −1. Each charge's lowest state was then solved again, in every functional, with a free spin and a search for lower electronic states. A charge counts only if it stays at the defect. Its periodic images are removed by this study's own solution of Komsa and Pasquarello's model, with a Gaussian charge and a fitted dipole between layers of calculated permittivity, lined up at the far atoms. As a check, HSE06 relaxed each state again in a cell of twice the area, without that search. A layer's band edges are calculated apart, in the same functional on a k-mesh, and lined up by the potential at its inner atoms. They are the bulk material's, and lack a thin layer's confinement, though a monolayer's are those of the lone sheet. A crystal's have r²SCAN's shift from spin–orbit coupling, which nothing else has, and a glass's lie in the tails of its bands. No energy has vibrations or temperature.", "known_errors": "Against 10 measured levels of dangling bonds at Si and SiC under SiO₂, HSE06 was 0.58 eV off on average (28% of the gap). That failed our check, as it did no better between like cases than predicting no change. On Si its +1/0 levels were on average 0.31 eV too low (28%), and its 0/−1 levels 0.13 eV too high (12%). On SiC those of a C adatom over a second-layer C, which may not be the measured centre, were 2.01 eV too high (62%). Against 46 measured levels of main-group defects in bulk crystals, placed in the middle of such stacks' channels, HSE06 gave a value for 43, and was 0.13 eV off on average (7% of the gap). That missed our marks, but beat predicting no change between like cases. Against 24 measured levels of transition metals placed likewise, HSE06 was 0.18 eV off on average (13% of the gap). That passed our check. Against 9 measured levels in insulators, which are less surely assigned, HSE06 gave a value for 7, and was 0.54 eV off on average (8% of the insulator's calculated gap), mostly too low. That missed our marks, but beat predicting no change between like cases. Against 36 measured valence offsets at insulators, HSE06 was 0.73 eV off on average (36% of their size), mostly too low. That missed our marks, but beat predicting no change between like cases. HSE06's isotropic hyperfine couplings were a median of 22% from 9 measured ones. That missed our marks, but beat predicting no change between like cases. A 4×4 k-mesh moved r²SCAN's formation energies of seven defects by up to 0.03 eV (about 1%) in a stack on Si that is 12 Å wide, and a Si vacancy's by 0.18 eV (about 5%) in one of 11 Å. The search for forms had one round unless the method says two, and it can miss a lower one, above all in a glass. After one round, a harder search put some charge over 0.1 eV lower in r²SCAN in 18 of 70 random defects, by 0.55 eV on average (19% of those formation energies) and up to 1.3. After two, a third round did so in 8 of 50 others, by 0.47 eV on average (23% of those formation energies) and up to 1.0. A state with fewer than two unpaired electrons had our DFT code's light search for lower electronic states, and its standard one lowered none of 180 such states. In 139 defects, VASP's r²SCAN levels on the same structures differed by 0.02 eV on average (0.8% of the first layer's HSE06 gap).", "notes": ["In HSE06's charge 0 the H is no atom or hydride, but still a proton on an anion, and each electron beyond charge +1 lies on the stack's own atoms beside it.", "The defect may have further levels in its own layer's wider gap, since a charge whose orbital lies in the bands of Si can't be kept on it here.", "At a level outside the gap of Si, one of the two charges would in time give its carrier to those bands. It stays at the defect here, since this thin cell's gap is wider or its own atoms hold it."], "conventions": "Edges, levels and orbitals count from each functional's own valence edge of Si, where that layer comes nearest to the defect. A formation energy has the Fermi level there, and exchanges atoms with H₂ molecules. Atoms keep their numbers in the clean stack. The near atoms' places count from the defect's centre, with z across the layers. Each is at its periodic image nearest that, so a bond may cross the cell's edge. An IAO charge is an atom's charge in our DFT code's intrinsic atomic orbitals. A distortion includes any shift of whole layers against each other, which so small a cell can exaggerate.", "band_edges_eV": {"HSE06": {"Si": {"valence": 0.0, "conduction": 1.13}, "amorphous SiO₂": {"valence": -3.49, "conduction": 3.99}}, "HISS": {"Si": {"valence": 0.0, "conduction": 1.41}, "amorphous SiO₂": {"valence": -3.95, "conduction": 4.59}}, "TASK": {"Si": {"valence": 0.0, "conduction": 1.0}, "amorphous SiO₂": {"valence": -3.28, "conduction": 5.21}}, "r²SCAN": {"Si": {"valence": 0.0, "conduction": 0.76}, "amorphous SiO₂": {"valence": -2.91, "conduction": 3.45}}, "G₀W₀ from HSE06, in the bulk crystal, on HSE06's scale, with no like correction to the defect's levels": {"known_error": "G₀W₀'s edges aren't shown to be better than the hybrids'. It has no vertex terms or vibrations, its gap of Si is 1.41 eV, or 26% over the 1.12 measured at room temperature, and a start from r²SCAN made seven crystals' gaps 6 to 15% narrower.", "Si": {"valence": -0.55, "conduction": 0.86}}}, "lowest held charges as the Fermi level rises through the gap of Si": {"HSE06": ["+1"], "HISS": ["+1"], "TASK": ["+1", "−1"], "r²SCAN": ["+1"]}, "charge_transition_levels": [{"charges": "+1/0", "eV": {"HSE06": 1.6, "HISS": 1.82, "TASK": 1.33, "r²SCAN": 1.26}, "against Si": {"over the conduction edge": ["HSE06", "HISS", "TASK", "r²SCAN"]}, "in_HSE06": {"both_charges_can_be_the_lowest": false, "mass_weighted_distortion_angstrom_root_u": 3.8, "note": "The two charges differ in their bonds, so the distortion and any relaxation energy include that rebonding, which may have a barrier.", "from the edges of Si, eV": {"over_valence": 1.6, "under_conduction": -0.48}, "from the edges of amorphous SiO₂, eV": {"over_valence": 5.09, "under_conduction": 2.38}, "at the fixed atoms of charge 0": {"vertical_level_eV": 0.82, "relaxation_energy_eV": 0.79}, "eV in a cell of twice the area": 1.61}}, {"charges": "+1/−1", "eV": {"HSE06": 1.31, "HISS": 1.55, "TASK": 0.97, "r²SCAN": 0.98}, "against Si": {"over the conduction edge": ["HSE06", "HISS", "r²SCAN"], "in the gap": ["TASK"]}, "in_HSE06": {"both_charges_can_be_the_lowest": true, "mass_weighted_distortion_angstrom_root_u": 5.2, "note": "The two charges differ in their bonds, so the distortion and any relaxation energy include that rebonding, which may have a barrier.", "from the edges of Si, eV": {"over_valence": 1.31, "under_conduction": -0.18}, "from the edges of amorphous SiO₂, eV": {"over_valence": 4.79, "under_conduction": 2.68}, "eV in a cell of twice the area": 1.31}}, {"charges": "0/−1", "eV": {"HSE06": 1.01, "HISS": 1.28, "TASK": 0.61, "r²SCAN": 0.7}, "against Si": {"in the gap": ["HSE06", "HISS", "TASK", "r²SCAN"]}, "in_HSE06": {"both_charges_can_be_the_lowest": false, "mass_weighted_distortion_angstrom_root_u": 6.8, "note": "The two charges differ in their bonds, so the distortion and any relaxation energy include that rebonding, which may have a barrier.", "from the edges of Si, eV": {"over_valence": 1.01, "under_conduction": 0.12}, "from the edges of amorphous SiO₂, eV": {"over_valence": 4.5, "under_conduction": 2.98}, "at the fixed atoms of charge −1": {"vertical_level_eV": 0.52, "relaxation_energy_eV": 0.49}, "eV in a cell of twice the area": 1.02}}], "U = E(q+1) + E(q−1) − 2E(q), in eV, by q": {"0": {"HSE06": -0.59, "HISS": -0.53, "TASK": -0.72, "r²SCAN": -0.56}}, "charge_states": [{"charge": "+1", "formation_energy_eV": {"HSE06": -0.4, "HISS": -0.6, "r²SCAN": -0.07}, "in_HSE06": {"net_spin_moment_mu_B": 0, "atoms": [{"atom": "H236", "bonds_angstrom": {"N126": 1.031}, "iao_charge": 0.32}], "new_bonds_angstrom": {"N126–H236": 1.03}, "largest_move_of_a_host_atom_angstrom": {"within 5 Å": 0.15, "beyond": 0.04}, "included_correction_for_periodic_images_eV": 0.09, "near_atoms_angstrom": {"H236": [0.03, -0.02, 0.02], "N126": [-0.58, 0.75, 0.35], "O220": [1.87, -0.44, 0.06], "O222": [-0.4, -2.19, -0.05], "Si143": [0.63, 1.84, 1.19], "Si113": [-1.38, 1.29, -1.33], "Si141": [-1.97, 0.02, 1.37], "Si150": [2.16, -0.6, 1.67], "Si153": [-0.27, -2.36, 1.57], "N127": [1.55, 0.9, 2.32], "O176": [1.19, -1.83, 2.08], "O182": [1.47, 2.64, 0.06], "Si114": [2.64, -0.63, -1.41], "N125": [-1.55, -1.39, 2.24], "Si117": [-2.77, -0.57, -1.34], "O183": [-3.13, -0.35, 0.29], "Si119": [-1.46, -2.48, -1.31]}}, "change of HSE06's formation energy in a cell of twice the area, eV": -0.01, "higher_forms_without_the_electronic_search": {"r²SCAN": [{"eV_higher": 0.73, "net_spin_moment_mu_B": 0, "new_bonds_angstrom": {"O220–H236": 1.02}}, {"eV_higher": 0.78, "net_spin_moment_mu_B": 0, "new_bonds_angstrom": {"O222–H236": 1.02}}, {"eV_higher": 1.2, "net_spin_moment_mu_B": 0, "new_bonds_angstrom": {"Si103–H236": 1.59, "Si114–H236": 1.58}, "broken_bonds_angstrom": {"Si103–Si114": 2.83}}]}}, {"charge": "0", "formation_energy_eV": {"HSE06": 1.2, "HISS": 1.22, "r²SCAN": 1.19}, "in_HSE06": {"net_spin_moment_mu_B": 1, "atoms": [{"atom": "H236", "bonds_angstrom": {"N126": 1.013}, "iao_charge": 0.31}, {"atom": "Si113", "bonds_angstrom": {"Si105": 2.248, "Si118": 2.289, "Si117": 2.292}, "bond_angles_degrees": [110.9, 118.6, 126.6], "iao_charge": -0.11, "iao_charge_in_the_clean_stack": 0.35}, {"atom": "N126", "bonds_angstrom": {"H236": 1.013, "Si143": 1.727, "Si141": 1.735}, "bond_angles_degrees": [109.7, 115.1, 126.0], "iao_charge": -1.03, "iao_charge_in_the_clean_stack": -1.08}], "new_bonds_angstrom": {"N126–H236": 1.01}, "broken_bonds_angstrom": {"Si113–N126": 2.7}, "largest_move_of_a_host_atom_angstrom": {"within 5 Å": 0.62, "beyond": 0.17}, "hirshfeld_spins": {"Si113": 0.38, "N126": 0.06}, "hyperfine_couplings_MHz": [{"atom": "Si113", "isotope": "Si-29", "isotropic": -112.7, "principal_values": [-227.1, -55.7, -55.2]}, {"atom": "Si95", "isotope": "Si-29", "isotropic": -61.0, "principal_values": [-65.8, -60.7, -56.6]}, {"atom": "Si107", "isotope": "Si-29", "isotropic": -36.7, "principal_values": [-39.9, -36.9, -33.4]}, {"atom": "N126", "isotope": "N-14", "isotropic": 26.8, "principal_values": [23.6, 23.6, 33.2]}], "localised_orbitals": [{"eV": 0.87, "spin": "up", "filling": 1.0, "share_on_the_near_atoms": 0.49, "largest_shares": {"Si113": 0.34, "N126": 0.06}}], "included_correction_for_periodic_images_eV": 0.0, "near_atoms_angstrom": {"H236": [0.0, 0.0, 0.0], "N126": [-0.48, 0.66, 0.6], "O220": [1.94, -0.47, 0.1], "O222": [-0.38, -2.24, -0.03], "Si143": [0.64, 1.78, 1.26], "Si141": [-1.89, 0.03, 1.4], "Si113": [-1.6, 1.4, -1.75], "Si150": [2.19, -0.6, 1.7], "Si153": [-0.27, -2.36, 1.59], "O182": [1.49, 2.61, 0.13], "O176": [1.19, -1.82, 2.11], "N127": [1.66, 0.9, 2.38], "Si114": [2.65, -0.63, -1.4], "O183": [-3.05, -0.32, 0.3], "Si117": [-2.75, -0.54, -1.32], "N125": [-1.57, -1.44, 2.27], "Si119": [-1.44, -2.46, -1.3], "Si105": [0.0, 1.38, -3.33], "Si118": [-2.79, 3.22, -1.03]}}, "change of HSE06's formation energy in a cell of twice the area, eV": 0.0, "higher_forms_without_the_electronic_search": {"HSE06": [{"eV_higher": 0.18, "net_spin_moment_mu_B": 1, "new_bonds_angstrom": {"Si110–H236": 1.49}, "broken_bonds_angstrom": {"Si110–Si111": 2.75}}], "r²SCAN": [{"eV_higher": 0.09, "net_spin_moment_mu_B": 1, "new_bonds_angstrom": {"Si110–H236": 1.49}, "broken_bonds_angstrom": {"Si110–Si111": 2.74}}, {"eV_higher": 0.35, "net_spin_moment_mu_B": 1, "new_bonds_angstrom": {"Si113–H236": 1.52}, "broken_bonds_angstrom": {"Si113–Si117": 2.65}}, {"eV_higher": 0.74, "net_spin_moment_mu_B": 1, "new_bonds_angstrom": {"Si103–H236": 1.6}}]}}, {"charge": "−1", "formation_energy_eV": {"HSE06": 2.21, "HISS": 2.5, "r²SCAN": 1.89}, "in_HSE06": {"net_spin_moment_mu_B": 0, "atoms": [{"atom": "H236", "bonds_angstrom": {"Si110": 1.511}, "iao_charge": -0.19}], "new_bonds_angstrom": {"Si110–H236": 1.51}, "largest_move_of_a_host_atom_angstrom": {"within 5 Å": 0.31, "beyond": 0.26}, "localised_orbitals": [{"eV": 0.64, "spin": "both", "filling": 1.0, "share_on_the_near_atoms": 0.46, "largest_shares": {"Si111": 0.19, "Si110": 0.11, "Si99": 0.09, "H236": 0.08}}], "included_correction_for_periodic_images_eV": 0.05, "near_atoms_angstrom": {"N126": [-0.65, 0.87, 0.37], "O220": [1.92, -0.42, 0.01], "O222": [-0.55, -2.12, -0.03], "Si113": [-1.28, 1.27, -1.25], "Si143": [0.56, 1.84, 1.13], "Si141": [-1.9, 0.1, 1.33], "Si150": [2.14, -0.57, 1.61], "Si153": [-0.3, -2.3, 1.54], "N127": [1.54, 0.92, 2.28], "O176": [1.17, -1.8, 2.03], "N125": [-1.54, -1.32, 2.26], "O182": [1.45, 2.68, 0.05], "Si114": [2.66, -0.62, -1.45], "Si117": [-2.75, -0.52, -1.35], "O183": [-3.09, -0.32, 0.28], "Si119": [-1.48, -2.46, -1.36], "H236": [1.23, -3.19, -0.76], "Si110": [2.25, -4.28, -1.02]}}, "change of HSE06's formation energy in a cell of twice the area, eV": 0.01, "higher_forms_without_the_electronic_search": {"r²SCAN": [{"eV_higher": 0.26, "net_spin_moment_mu_B": 0, "new_bonds_angstrom": {"Si113–H236": 1.57}}, {"eV_higher": 0.31, "net_spin_moment_mu_B": 0, "new_bonds_angstrom": {"Si90–H236": 1.68}}, {"eV_higher": 0.42, "net_spin_moment_mu_B": 0, "new_bonds_angstrom": {"N126–H236": 1.01}, "broken_bonds_angstrom": {"Si113–N126": 3.24}}, {"eV_higher": 0.58, "net_spin_moment_mu_B": 0, "new_bonds_angstrom": {"Si114–H236": 1.56}}, {"eV_higher": 0.62, "net_spin_moment_mu_B": 0, "new_bonds_angstrom": {"Si113–H236": 1.61}}, {"eV_higher": 0.71, "net_spin_moment_mu_B": 0, "new_bonds_angstrom": {"Si114–H236": 1.6}}]}}], "agreement_of_the_functionals": {"formation_energies_of_one_sign": "3 of 3"}, "run_times": ["r²SCAN relaxation in our DFT code, 27 runs (235 to 236 atoms): 43 to 236 s each on 16 vCPUs (AMD EPYC, Intel Xeon).", "search of the defect's forms with the learned potential PET-MAD, 2 runs (236 atoms): 578 to 642 s each on 16 vCPUs (AMD EPYC).", "r²SCAN single point with a search for lower states in our DFT code, 5 runs (235 to 236 atoms): 89 to 171 s each on 16 vCPUs (AMD EPYC).", "r²SCAN rough single points on the proposed forms in our DFT code, 6 runs (236 atoms): 29 to 99 s each on 16 vCPUs (AMD EPYC).", "relaxations with a learned potential, and not DFT, 6 runs (236 atoms): 6 to 12 s each on one shared H100.", "HSE06 relaxation in our DFT code (235 atoms): 224 s on 16 vCPUs (AMD EPYC).", "HSE06 single point with a search for lower states in our DFT code (235 atoms): 28 s on one H200.", "HSE06 relaxation in our DFT code, 5 runs (236 to 471 atoms): 14 to 65 s each on one H100.", "HSE06 single point with a search for lower states in our DFT code, 5 runs (236 atoms): 513 to 640 s each on 32 vCPUs (AMD EPYC, Intel Xeon).", "HISS single point with a search for lower states in our DFT code, 3 runs (236 atoms): 514 to 857 s each on 32 vCPUs (AMD EPYC, Intel Xeon).", "HISS single point with a search for lower states in our DFT code (235 atoms): 48 s on one H100.", "TASK single point with a search for lower states in our DFT code, 4 runs (235 to 236 atoms): 95 to 299 s each on 16 vCPUs (AMD EPYC, Intel Xeon).", "HSE06 relaxation in our DFT code (470 atoms): 34 s on one H200.", "HSE06 relaxation in our DFT code, 2 runs (471 atoms): 751 to 769 s each on 32 vCPUs (AMD EPYC)."]}